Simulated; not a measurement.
{"formula": "MnFe2Ru", "space_group": "I4/mmm", "property": "magnetic moments under pressure", "method": {"name": "r²SCAN, from cells of slightly less and more volume with the shape and atoms relaxed, at 0 K", "program": "dft", "known_error": "In our tests of r²SCAN on three strongly magnetic metals, the net moment's fall with pressure was within 12% of the measured one in two of them, but three times too small in YFe₂, and in 29 crystals whose d ln m/d ln V was 1 or more, another meta-GGA found no magnetic order in half, and typically differed by a factor of two in the rest."}, "notes": ["The remaining notes are on the crystal's structure and ground state.", "r²SCAN puts the magnetic metals Cr, Fe and Co too low in energy beside many of their compounds, so one that has been made can seem unstable, most of all where that element is among its competing phases.", "r²SCAN can give a metal moments that are too large, or that the real one lacks, and can choose the wrong order."], "structure": {"cell": {"a": 3.683, "c": 7.547}, "sites": [["Mn", "2a", 0, 0, 0], ["Fe", "4d", 0, 0.5, 0.25], ["Ru", "2b", 0, 0, 0.5]], "relaxed_in": "r²SCAN", "starting_structure": "a calculated one from the Alexandria database"}, "values": {"log_moment_slope_with_log_volume": 1.02, "hydrostatic_bulk_modulus_GPa": 155}, "ground_state": {"method": "r²SCAN", "program": "dft", "energy_above_hull_meV_per_atom": 107, "magnetic_order": "ferrimagnetic"}, "notes_on_the_results": {"notes": ["With 2% less and more volume (steps of 0.02 in ln V), and the shape and atoms relaxed, in the same magnetic order, the pressure changes by +3.20 and −2.98 GPa, which is a bulk modulus of 155 GPa. Each 1% of volume changes a by 0.34% and c by 0.31%.", "The integral of the spin density's size, which is 2.56 μB per atom, changes by −2.11% when squeezed and by +1.98% when stretched, so d ln m/d ln V is 1.02. The net moment changes by −0.077 and +0.064 μB per formula unit."]}, "run_times": {"this_property": ["r²SCAN relaxation in a fixed cell, 7 runs (4 atoms, 3,888 k-points, spin-polarised, 1 step): 9 to 17 s each on 16 vCPUs, summing to 79 s."]}}